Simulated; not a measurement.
{"formula": "AuSCl", "space_group": "P-1", "property": "Mössbauer parameters", "of": {"nucleus": "197Au"}, "method": {"name": "r²SCAN+rVV10", "program": "dft", "known_error": "Those of linear gold(I) were 11 to 38% too small, and those of square-planar gold(III) up to 1.9 mm/s off, most of all where the measured one is near zero."}, "notes": ["Spin–orbit coupling is left out, which can move the gradients at and beside Au. In our tests it moved some heavy elements' by next to nothing, and Bi's in Bi₂Se₃ by over half."], "caution": "The crystal's structure or ground state is in some doubt; see the notes after the results.", "structure": {"cell": {"a": 5.425, "b": 5.715, "c": 5.234, "alpha": 116.7, "beta": 87.05, "gamma": 102.76}, "sites": [["Au", "1a", 0, 0, 0], ["Au", "1e", 0.5, 0.5, 0], ["S", "2i", 0.0953, 0.4717, 0.1507], ["Cl", "2i", 0.3043, 0.1141, 0.355]], "relaxed_in": "r²SCAN+rVV10", "starting_structure": "a calculated one from the Alexandria database"}, "values": {"sites": {"Au1": {"isomer_shift_mm_per_s": null, "quadrupole_splitting_mm_per_s": 1.12, "Vzz_1e21_V_per_m2": 10.4, "asymmetry": 0.31, "Vzz_axis": "at 88° to its shortest bond (to Cl)"}, "Au2": {"isomer_shift_mm_per_s": null, "quadrupole_splitting_mm_per_s": -5.26, "Vzz_1e21_V_per_m2": -49.4, "asymmetry": 0.15, "Vzz_axis": "towards a neighbouring S"}}}, "ground_state": {"method": "r²SCAN+rVV10", "program": "dft", "energy_above_hull_meV_per_atom": 16, "magnetic_order": "none"}, "notes_on_the_results": {"notes": ["The parameters are for atoms at rest. Velocities are for the γ ray of 77.3 keV. The splitting has the sign of eQVzz, for the ground level's tabulated quadrupole moment Q of +547 mb (Stone, IAEA, INDC(NDS)-0833, 2021). A site's number counts its element's sites in the structure's order.", "At Au1 the isomer shift comes out as +1.04 mm/s.", "At Au2 the isomer shift comes out as +2.36 mm/s.", "By Löwdin's projections in the DFT code, Au1's d orbitals hold 9.34 electrons, and dxy + dx²−y² − (dxz + dyz)/2 − dz² is −0.50, with z along the axis of Vzz; Au2's d orbitals hold 9.65 electrons, and dxy + dx²−y² − (dxz + dyz)/2 − dz² is +0.26, with z along the axis of Vzz. These counts move charge from anions to cations, so they compare only between sites with like neighbours, and to about 0.03 electron. A positive imbalance makes Vzz more positive, but uneven p orbitals, which aren't counted, often outweigh it.", "The isomer shift is against a source in Pt, from the density at the nucleus by a straight line that is fitted to the measured shifts of 12 sites. It misses those by nearly a fifth of their range, so the shift isn't given as a value.", "The remaining notes are on the crystal's structure and ground state.", "The crystal lies 16 meV per atom above another structure of this formula, one built by analogy with a form of AuOCl, in space group R-3.", "In r²SCAN+rVV10, a gap as narrow as this crystal's is often half the real one, or less."]}, "run_times": {"this_property": ["r²SCAN+rVV10 single point with electric field gradients (6 atoms, 315 k-points): 41 s on 4 vCPUs (Intel Xeon).", "r²SCAN+rVV10 single point (6 atoms, 315 k-points): 13 s on 16 vCPUs (Intel Xeon).", "Together these used 6.2 vCPU-minutes."]}}